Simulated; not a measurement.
{"formula": "Cs2PuO2Cl4", "space_group": "C2/m", "property": "lattice thermal conductivity", "of": {"temperature_K": 300}, "method": {"name": "the phonons' Boltzmann equation with three-phonon, four-phonon and isotope scattering but none by spins, and wave-like tunnelling between branches, on forces from r²SCAN+rVV10", "program": "The DFT code, phono3py 4.13 and FourPhonon 1.3, with our own scripts for the force constants", "known_error": "In our tests near 300 K, some in PBEsol, crystals that were too anharmonic for this method or had imaginary modes came out at 0.3 to 4 times the measured value."}, "notes": ["The forces are those of the ferromagnetic state that was calculated, at 0 K. Heat that the spins carry is left out, and so is their scattering of phonons. That scattering would lower the lattice's part, above all where the spins are disordered. In our test at 300 K, MnF₂, MnO and MnTe, and NiO and Fe₂O₃ with a U, came out at 0.7 to 1.4 times their measured conductivities, but Cr₂O₃ at 3.4 times.", "Pu is taken as one isotope, and the defects that radioactive decay leaves in a real crystal, which lower its conductivity, are left out.", "Wavevectors q are in the reciprocal axes of the conventional cell.", "The vibrations are calculated without spin–orbit coupling, which can shift them with such heavy atoms.", "We haven't tested the vibrations of any compound of Np, Pu, Am or Cm against measurement.", "The remaining notes are on the crystal's structure and ground state.", "A partly filled 5f shell has several states in r²SCAN, and a calculation can end in one that is up to 0.1 eV per atom above the lowest, with another gap and another ranking of the magnetic orders.", "r²SCAN puts the filled 5f levels of plutonium too high and the empty ones too low, so the real gap may be much wider than r²SCAN's, as it was by 1.5 to 2 eV in our tests of three dioxides.", "r²SCAN+rVV10 can choose the wrong magnetic order, or give one to a crystal that really has none."], "caution": "Some of these results are doubtful; see the notes after them.", "values": {"conductivity_W_per_m_K": null}, "structure": {"cell": {"a": 11.721, "b": 7.63, "c": 5.769, "beta": 99.93}, "sites": [["Cs", "4i", 0.3371, 0, 0.6833], ["Pu", "2a", 0, 0, 0], ["O", "4i", 0.115, 0, 0.2365], ["Cl", "8j", 0.1018, 0.2526, 0.7914]], "relaxed_in": "r²SCAN+rVV10", "starting_structure": "a measured one from the Crystallography Open Database"}, "ground_state": {"method": "r²SCAN+rVV10", "program": "dft", "energy_above_hull_meV_per_atom": 0, "magnetic_order": "ferromagnetic", "kind_of_order_is_decided_in_this_method": false}, "notes_on_the_results": {"notes": ["The conductivity isn't settled, since the calculation gives its phonons a mean width of 18.0% of their frequencies, counting none as over 100%, which is too wide for the method, whose limit is 8%. That width may be the method's error, since the crystal has stiff bonds, with phonons up to 954 cm⁻¹, and where such bonds swing, as in a molecular ion, this method can overstate four-phonon scattering. Without four-phonon scattering, whose calculated rates are unsure once they are so high, the mean width would be 5.9%. The fitted force constants give no imaginary phonon.", "The solution itself came to 0.39 W/(m K), as a mean over directions. That and the figures below may be far off, and count as no values. In our tests, crystals that were too anharmonic mostly came out at 0.4 to 0.9 times their measured conductivities, but CuI at 4 times. The force constants were fitted to the forces in 156 randomly displaced supercells, with Born charges found by perturbation theory with PBEsol+U, on the crystal as relaxed in that, with a U of 4 eV on Pu.", "By direction, the solution came to 0.42 W/(m K) along a, 0.37 along b and 0.37 along c.", "The heat capacity is 1.33 MJ/(m³ K). In displacements as large as classical thermal motion's, the cubic forces are 21% of the harmonic ones. The strongest bonds set that figure, which says little of a loosely held atom. Over all the modes, most of which carry little heat, the phonons' widths are on average 18.0% of their frequencies, and would be 5.9% without four-phonon scattering. Four-phonon collisions make 38% of the scattering of those that carry the heat.", "Half of the heat is carried by phonons below 24 cm⁻¹, and nine tenths below 111, in a spectrum that reaches 954 and whose widest gap runs from 305 to 830. Half is carried by free paths of over 4.6 nm, in modes that hold 0.84% of the heat capacity. Half is carried by phonons that are faster than 1.3 km/s, and half by those that live longer than 3.1 ps. These medians follow whichever modes still carry the heat, so more scattering can raise them.", "By frequency, in steps of 25 cm⁻¹ from zero, the shares of the heat are 51, 26, 10, 2, 3, 1, 0, 0, 1 and 5%, with 2% above 250. By branch, counted from the lowest at each wavevector, the first 6 carry 11, 31, 31, 2, 3 and 2%, and the other 21 together 20%.", "These are the 8 modes with the largest shares of the heat on this mesh of 1,170 wavevectors, each with its number of equivalent wavevectors, its frequency, speed and lifetime, and their joint share: branch 3 at q = (0, 1/9, 0), ×2, 12 cm⁻¹, 2.5 km/s, 34 ps, 4.9%; branch 3 at q = (1/5, 1/9, 0), ×4, 19 cm⁻¹, 2.4 km/s, 11 ps, 2.9%; branch 3 at q = (1/5, 0, 0), ×2, 14 cm⁻¹, 2.5 km/s, 16 ps, 2.8%; branch 2 at q = (1/5, 1/9, 0), ×4, 10 cm⁻¹, 1.3 km/s, 34 ps, 2.7%; branch 3 at q = (0, 0, 1/13), ×2, 11 cm⁻¹, 2.4 km/s, 17 ps, 2.0%; branch 3 at q = (1/5, 0, −1/13), ×2, 18 cm⁻¹, 2.6 km/s, 10 ps, 1.8%; branch 2 at q = (1/5, 0, 0), ×2, 8 cm⁻¹, 1.4 km/s, 28 ps, 1.7%; branch 2 at q = (1/5, 1/9, −1/13), ×4, 11 cm⁻¹, 1.4 km/s, 21 ps, 1.6%. The modes nearest Γ also stand for the longer waves that the mesh misses, so their shares, and those of the lowest frequencies, depend on the mesh. The four-phonon rates are sampled at random, so the lifetime and share of a mode that is scattered mostly that way can be far off.", "It would be 55% higher without four-phonon scattering, 1% higher with one isotope of each element, and the same by relaxation times, which treat every collision as resisting the flow. Tunnelling between modes gives 47% of it, or 0.18 W/(m K), which is left out of the shares of the heat above. Our own correction for the longest sound waves, which phono3py's mesh samples poorly, gives 7% of the conductivity. In grains of 100 nm, whose walls scatter every phonon, it is 0.36 W/(m K), or 92% as much. That includes 0.18 W/(m K) of tunnelling, which was calculated again with the walls' scattering added to the modes' widths. Of the heat in those grains, tunnelling aside, half is carried below 27 cm⁻¹ and nine tenths below 123, and the lowest three branches carry 69%. With tunnelling, the conductivity within such a grain is 0.39 W/(m K) along a, 0.33 along b and 0.35 along c. Tunnelling isn't calculated again for the mean values without four-phonon scattering and with one isotope of each element, but is held at 0.18 W/(m K).", "By the fitted force constants, the lowest optical mode at Γ is 40 cm⁻¹, moving the atoms mostly along b, with 70% of its kinetic energy on Cs and 20% on Cl; and the lowest mode of the waves that double the cell, at q = (1/2, 1/2, 0), is 23 cm⁻¹, with 58% of its kinetic energy on Cs and 33% on Cl. Under 40 cm⁻¹ the fit can be off by tens of cm⁻¹, and can hide a weak instability. A mode can be low because its atoms are heavy, so these shares needn't show which atom is held most loosely.", "At 300 K its phonons are strongly damped. Heat then also shifts their frequencies, which is left out, and can change the value by a third or more. The widths and the four-phonon share may be too high, and the conductivity too low, since the crystal has stiff bonds, with phonons up to 954 cm⁻¹, and where such bonds swing, as in a molecular ion, this method can overstate four-phonon scattering.", "A separate calculation of its harmonic spectrum, by frozen waves, found no imaginary mode at its own wavevectors.", "The remaining notes are on the crystal's structure and ground state.", "The ground state's moments on plutonium are the spins alone, without the orbital moments that spin–orbit coupling brings. The real moments on plutonium, and their order, may be quite different, or they may vanish.", "The magnetic order is undecided, since the lowest states are too close to rank with confidence.", "The gap depends on the order: in r²SCAN+rVV10 and on the same k-points, another state, with opposed spins and no net moment, has a gap that is 0.09 eV wider."]}, "run_times": {"this_property": ["Drawing of randomly displaced supercells: 1 s on 4 vCPUs (AMD EPYC).", "r²SCAN+rVV10 single point, 162 runs (spin-polarised): from 2.3 min (27 atoms, 2×2×2 k-mesh) to 30 min (45 atoms, 2×2×2 k-mesh) on 16 vCPUs, summing to 29 h.", "PBEsol+U single point, 5 runs (9 atoms, spin-polarised): from 7 s (24 k-points, light settings) to 48 s (160 k-points) on 4 vCPUs (AMD EPYC), summing to 1.7 min.", "PBEsol+U single point (9 atoms, 36 k-points, spin-polarised): 21 s on 16 vCPUs (AMD EPYC).", "PBEsol+U search for the lowest filling of the orbitals, 2 runs (9 atoms, 12 k-points, spin-polarised, light settings): 7 to 38 s each on 4 vCPUs (AMD EPYC).", "PBEsol+U relaxation, 2 runs (9 atoms, spin-polarised): 26 s (32 k-points, 2 steps) and 2.0 min (36 k-points, 10 steps) on 4 vCPUs (AMD EPYC).", "PBEsol+U single point with band energies, 2 runs (9 atoms, 160 k-points, spin-polarised): 14 s (bands at 38 k-points) and 16 s (bands at 79 k-points) on 16 vCPUs (AMD EPYC).", "PBEsol+U DFPT permittivity and Born charges with their ground state (9 atoms, 50 k-points, 144-point k-mesh for the field's response in a reduced basis, 288-point k-mesh for the sum of the electric susceptibility, spin-polarised): 2.1 min on 16 vCPUs (AMD EPYC).", "phono3py and FourPhonon, phonon Boltzmann transport with three-phonon scattering and randomly sampled four-phonon processes, after a fit of force constants to given forces (9 atoms, 1,170 three-phonon q-points): 6.3 min on 16 vCPUs (AMD EPYC).", "Together these used 462 vCPU-hours."]}}